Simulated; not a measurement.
{"formula": "CaLa4Te5", "space_group": "I4/m", "property": "electric field gradients and quadrupole couplings", "method": {"name": "r²SCAN+rVV10", "program": "dft", "known_error": "In our tests on 74 crystals, 83 quadrupole couplings of various elements lay typically 10% from the measured ones, and within 25% four times in five, though small ones can be far off."}, "notes": ["The gradients are for atoms at rest. Vzz is the tensor's principal value of largest size. A coupling is the size of eQVzz/h, for the isotope's tabulated quadrupole moment Q (Stone, IAEA, INDC(NDS)-0833, 2021). A site's number counts its element's sites in the structure's order.", "Spin–orbit coupling is left out, which can move the gradients at and beside Te. In our tests it moved some heavy elements' by next to nothing, and Bi's in Bi₂Se₃ by over half."], "caution": "Some of these results are doubtful; see the notes after them.", "structure": {"cell": {"a": 10.176, "c": 6.44}, "sites": [["Ca", "2a", 0, 0, 0], ["La", "8h", 0.1962, 0.4023, 0], ["Te", "2b", 0, 0, 0.5], ["Te", "8h", 0.0993, 0.7085, 0]], "relaxed_in": "r²SCAN+rVV10", "starting_structure": "a calculated one from the Alexandria database"}, "values": {"sites": {"Ca": {"Vzz_1e21_V_per_m2": 0.55, "asymmetry": 0.0, "isotope": "43Ca", "quadrupole_coupling_size_MHz": 0.539, "highest_NQR_line_MHz": 0.115}, "La": {"Vzz_1e21_V_per_m2": -0.54, "asymmetry": 0.87, "Vzz_axis": "along c (towards a neighbouring Te)", "isotope": "139La", "quadrupole_coupling_size_MHz": 2.69, "highest_NQR_line_MHz": 0.53}, "Te1": {"Vzz_1e21_V_per_m2": 1.98, "asymmetry": 0.0}, "Te2": {"Vzz_1e21_V_per_m2": 1.52, "asymmetry": 0.15}}}, "ground_state": {"method": "r²SCAN+rVV10", "program": "dft", "energy_above_hull_meV_per_atom": 20, "magnetic_order": "none"}, "notes_on_the_results": {"notes": ["At La, a coarser mesh of k-points changes the gradient by 8%.", "At Ca, Te1 and Te2, a coarser mesh of k-points may change the gradient by up to a quarter, or by 0.04 × 10²¹ V/m² where it is small.", "Where the asymmetry is near 1, Vzz's sign and axis say little.", "The remaining notes are on the crystal's structure and ground state.", "Another structure of this formula, one from Alexandria in space group I4/mmm, lies 6 meV per atom below the crystal."]}, "run_times": {"this_property": ["r²SCAN+rVV10 single point with electric field gradients, 2 runs (10 atoms): 32 s (640 k-points) and 48 s (1,215 k-points) on 16 vCPUs (Intel Xeon)."]}}